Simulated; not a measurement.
{"material": "amorphous SiO₂/largely crystalline HfO₂ with an oxide layer of 75% Ga and 25% Pr", "family": "dipole layers between amorphous silica and largely crystalline hafnia", "design": {"dopant": "Ga", "codopant": "Pr", "share": 25}, "added_cations_1e14_per_cm2": {"Ga": 5.44, "Pr": 1.81}, "method": "Learned potentials made this structure. NEP89 quenched the two films, and PET-MAD relaxed them, and then, with every mass set to 25 u, melted the middle of the stack at 5000 K, held it at 3200 K for 4.5 ps, cooled it to 1400 K in 9 ps and then to 100 K, and relaxed it. r²SCAN in our DFT code at 500 eV (PAW, Γ point, dipole correction) then relaxed it for up to 12 steps, towards 0.12 eV/Å. Atoms tagged 0 stayed where the potentials put them, and those tagged 2 moved as one body. The undoped stacks' and crystalline oxides' values were calculated beforehand in our DFT code, with the same PAW files. A threshold shift is the vacuum step of a blank, which is the same stack with a layer of HfO₂, less this stack's. The learned potential is poor for open 4f shells, so it melted La in place of Pr, and only the DFT relaxation tells the two apart. There Pr is trivalent, with its 4f electrons held in the core, so their levels are left out of the gap.", "check_against_measurements": "This method missed its check: for six elements, differences between mean shifts were 0.32 V off, where 0.25 was allowed and predicting no change gives 0.44. That supports a large change's direction, and not its size. The other quantities are unchecked. No measured shift was compared for Ga. No measured shift was compared for Pr.", "limits": "There is no silicon channel, gate metal or fixed charge, and the layer was put at the interface by hand. The potentials have no explicit long-range electrostatics. PET-MAD's energies favour large dipoles more than r²SCAN's do, so it probably exaggerates differences between layers. The slab's free faces can set its gap. The melt's height is fixed by an assumed volume for each oxide, which the added thickness mostly repeats.", "note": "This is one small glass. Its step scatters from glass to glass by 0.6 to 1.2 V, depending on the layer, so only the mean of many is a prediction. A state's shares are as our DFT code divides it among the atoms, and another division would give other shares.", "caution": "Some of these results are doubtful; see the notes after them.", "zero_of_the_shifts": "The blank only adds HfO₂ to HfO₂, which should shift nothing, yet its vacuum step lies 0.26 ± 0.05 V from that of the stack with no layer, for an unknown cause. So the zero of these shifts is unsure by about that much, and those from the blank were mostly more negative than the measured ones. This layer's mean shift is negative from the blank and positive from the stack with no layer, so the calculation doesn't show which way it moves a threshold.", "threshold_shift_of_all_cells_V": {"mean": -0.034, "standard_error": 0.068, "cells": 127, "mean_from_the_stack_with_no_layer": 0.227}, "r2SCAN": {"vacuum_step_hafnia_less_silica_eV": -2.304, "slab_gap_eV": 3.922, "highest_filled_state_shares": {"O": 0.96, "Si": 0.03, "Hf": 0.0, "Ga": 0.01, "Pr": 0.0}, "lowest_empty_state_shares": {"O": 0.39, "Si": 0.0, "Hf": 0.6, "Ga": 0.01, "Pr": 0.0}, "threshold_shift_V": 1.757, "largest_force_left_eV_per_angstrom": 0.112, "dopants": {"Ga": {"effective_coordination_number": 4.29, "oxygen_bond_angstrom": 1.888, "share_of_its_oxygens_on_Si": 0.42, "share_of_its_oxygens_on_Hf": 0.62}, "Pr": {"effective_coordination_number": 5.43, "oxygen_bond_angstrom": 2.402, "share_of_its_oxygens_on_Si": 0.54, "share_of_its_oxygens_on_Hf": 0.69}}, "Si_O_Si_bridges": 39, "oxygens_on_one_Si": 18, "O_O_bonds": 0}, "structure_from_the_learned_potentials": {"cell_angstrom": [10.5, 10.5, 29.0], "elements": "O O Si Si O O O O O Si O O O Si Si Si O O Si O Si O O Si O Si O Si O O O O O O O Si Si O Si O Si Si Si O O O Si Si O Si O O O O Si O O Si O O O O O O Si O O O O O Si O Hf O O O O Hf Hf Hf O O O O O Hf O Hf O Hf O O O O Hf Hf O O Hf O O O Hf Hf Hf O O O O Hf O O Hf O O Hf Hf O O O O O O O O Hf O Hf O O O O Hf O O O Hf Hf O Hf O O Hf O Ga Ga O Ga O Pr O Ga O O O O O O O Pr Ga Ga O O", "tags": "01011100010100111110101100111011011000000010000101000001101110110101001122121222111121212111222212121112122211222112112212211112111212212221121211111111111111111111", "positions_angstrom": [[4.548, 9.423, 6.326], [9.861, 3.577, 9.347], [1.286, 8.733, 8.935], [0.517, 2.519, 9.83], [4.179, 2.9, 10.852], [3.715, 0.297, 10.354], [8.358, 1.677, 8.496], [8.595, 7.397, 7.789], [8.01, 4.345, 7.601], [4.475, 6.611, 10.316], [7.079, 8.586, 5.836], [10.39, 1.503, 10.905], [4.397, 6.359, 8.713], [4.321, 5.8, 7.216], [5.932, 0.224, 13.432], [3.814, 9.575, 11.445], [9.09, 9.101, 9.832], [7.565, 8.294, 11.946], [2.083, 7.121, 15.386], [0.946, 1.65, 8.478], [9.354, 7.612, 9.23], [2.76, 8.645, 8.247], [5.983, 1.404, 9.752], [7.768, 1.995, 17.239], [8.089, 6.135, 5.61], [7.242, 4.876, 6.257], [9.974, 9.685, 12.496], [4.36, 1.667, 9.805], [5.207, 9.907, 12.264], [6.336, 0.711, 5.354], [4.015, 8.108, 10.738], [3.517, 5.459, 10.981], [6.229, 2.314, 7.393], [8.561, 8.383, 14.251], [6.203, 2.255, 17.811], [0.662, 1.818, 6.867], [0.393, 9.435, 6.26], [3.767, 2.085, 8.328], [6.037, 2.273, 5.796], [2.039, 2.406, 6.291], [8.977, 3.139, 8.065], [6.831, 1.205, 8.394], [2.721, 4.212, 14.455], [0.237, 0.528, 5.961], [6.647, 10.227, 7.773], [4.456, 2.57, 5.655], [3.451, 2.866, 6.91], [8.457, 9.26, 12.9], [1.895, 8.942, 5.818], [3.003, 3.944, 11.28], [9.952, 2.892, 6.782], [6.951, 3.549, 5.284], [3.434, 4.455, 7.193], [9.718, 8.455, 5.667], [8.378, 7.651, 6.202], [7.712, 5.823, 12.734], [1.702, 3.449, 10.443], [3.227, 8.516, 6.673], [4.14, 3.558, 15.045], [2.337, 1.214, 14.081], [2.668, 9.519, 12.54], [3.613, 6.975, 6.346], [5.542, 1.794, 13.612], [6.02, 6.421, 10.805], [6.135, 9.835, 6.276], [8.638, 6.555, 10.267], [0.512, 7.299, 9.111], [7.554, 0.11, 13.198], [0.296, 9.447, 7.873], [5.799, 5.492, 6.65], [7.498, 6.747, 11.399], [1.373, 9.556, 10.276], [1.423, 0.116, 22.186], [5.258, 8.871, 21.707], [6.534, 4.925, 14.937], [0.055, 0.12, 23.659], [0.966, 7.237, 19.972], [9.26, 1.866, 23.286], [1.422, 7.116, 22.185], [9.26, 8.865, 23.289], [7.497, 2.809, 15.87], [0.216, 0.268, 14.995], [6.389, 0.021, 19.957], [6.44, 5.229, 17.879], [5.303, 7.119, 23.665], [7.234, 6.777, 14.614], [8.115, 0.116, 23.715], [5.091, 5.144, 19.464], [2.535, 1.866, 21.902], [2.492, 3.49, 18.199], [3.516, 2.008, 17.111], [3.817, 3.416, 19.723], [0.056, 7.119, 23.66], [8.115, 3.617, 23.713], [4.007, 8.865, 23.29], [6.672, 7.117, 22.191], [1.38, 8.307, 14.56], [0.008, 5.372, 21.702], [3.938, 1.352, 15.184], [7.783, 1.867, 21.903], [1.58, 3.49, 15.373], [8.207, 6.908, 16.365], [10.298, 1.852, 19.541], [1.423, 3.617, 22.186], [7.792, 6.662, 18.313], [8.114, 7.116, 23.716], [5.303, 0.118, 23.664], [7.784, 5.368, 21.902], [9.691, 2.813, 13.818], [5.297, 1.931, 19.637], [7.786, 8.866, 21.903], [5.304, 3.618, 23.665], [4.007, 5.366, 23.291], [0.929, 3.561, 20.031], [0.931, 9.163, 17.917], [4.008, 1.865, 23.292], [4.942, 8.678, 19.579], [3.408, 10.145, 16.331], [0.008, 8.871, 21.703], [5.257, 5.371, 21.708], [6.451, 7.088, 19.947], [0.055, 3.618, 23.658], [2.862, 3.617, 23.713], [3.162, 8.922, 18.802], [2.589, 5.823, 14.572], [2.53, 0.231, 18.06], [1.654, 5.291, 18.417], [6.672, 0.116, 22.192], [1.158, 0.175, 20.049], [3.899, 0.571, 19.45], [8.871, 2.535, 18.298], [2.863, 0.116, 23.714], [2.209, 7.25, 18.182], [0.008, 1.871, 21.7], [2.536, 8.867, 21.899], [9.18, 5.629, 19.047], [9.259, 5.366, 23.288], [6.671, 3.617, 22.191], [5.256, 1.872, 21.707], [5.687, 3.984, 16.426], [3.932, 6.794, 19.421], [2.862, 7.116, 23.712], [10.408, 9.092, 19.657], [2.535, 5.367, 21.901], [10.25, 10.21, 10.715], [4.823, 8.83, 16.128], [2.658, 3.861, 12.871], [0.29, 5.355, 19.746], [5.635, 7.698, 14.953], [7.686, 3.258, 13.464], [4.1, 4.637, 17.577], [7.618, 10.017, 18.646], [5.38, 10.312, 14.937], [0.94, 6.876, 16.527], [9.114, 0.181, 19.706], [3.329, 7.535, 16.406], [6.385, 3.642, 20.146], [8.742, 8.499, 18.542], [7.991, 0.38, 17.07], [9.88, 8.821, 16.105], [0.619, 2.067, 14.6], [1.381, 9.964, 13.692], [1.165, 1.828, 18.06], [5.891, 8.846, 17.799]]}, "structure_after_r2SCAN": {"cell_angstrom": [10.5, 10.5, 29.0], "elements": "O O Si Si O O O O O Si O O O Si Si Si O O Si O Si O O Si O Si O Si O O O O O O O Si Si O Si O Si Si Si O O O Si Si O Si O O O O Si O O Si O O O O O O Si O O O O O Si O Hf O O O O Hf Hf Hf O O O O O Hf O Hf O Hf O O O O Hf Hf O O Hf O O O Hf Hf Hf O O O O Hf O O Hf O O Hf Hf O O O O O O O O Hf O Hf O O O O Hf O O O Hf Hf O Hf O O Hf O Ga Ga O Ga O Pr O Ga O O O O O O O Pr Ga Ga O O", "tags": "01011100010100111110101100111011011000000010000101000001101110110101001122121222111121212111222212121112122211222112112212211112111212212221121211111111111111111111", "positions_angstrom": [[4.548, 9.423, 6.326], [9.849, 3.57, 9.352], [1.286, 8.733, 8.935], [0.491, 2.495, 9.824], [4.141, 2.814, 10.872], [3.716, 0.225, 10.299], [8.358, 1.677, 8.496], [8.595, 7.397, 7.789], [8.01, 4.345, 7.601], [4.443, 6.536, 10.318], [7.079, 8.586, 5.836], [10.35, 1.47, 10.889], [4.397, 6.359, 8.713], [4.321, 5.8, 7.216], [5.963, 0.079, 13.334], [3.809, 9.509, 11.401], [9.075, 9.059, 9.841], [7.559, 8.159, 11.89], [2.008, 6.948, 15.256], [0.946, 1.65, 8.478], [9.355, 7.58, 9.221], [2.76, 8.645, 8.247], [5.978, 1.392, 9.75], [7.721, 1.736, 17.085], [8.089, 6.135, 5.61], [7.242, 4.876, 6.257], [9.994, 9.569, 12.463], [4.348, 1.618, 9.788], [5.258, 9.8, 12.136], [6.336, 0.711, 5.354], [3.947, 8.014, 10.752], [3.501, 5.372, 10.993], [6.229, 2.314, 7.393], [8.524, 8.219, 14.166], [6.189, 2.018, 17.705], [0.662, 1.818, 6.867], [0.393, 9.435, 6.26], [3.767, 2.085, 8.328], [6.037, 2.273, 5.796], [2.039, 2.406, 6.291], [8.977, 3.139, 8.065], [6.831, 1.205, 8.394], [2.708, 4.038, 14.427], [0.237, 0.528, 5.961], [6.647, 10.227, 7.773], [4.456, 2.57, 5.655], [3.451, 2.866, 6.91], [8.468, 9.118, 12.831], [1.895, 8.942, 5.818], [2.968, 3.862, 11.279], [9.952, 2.892, 6.782], [6.951, 3.549, 5.284], [3.434, 4.455, 7.193], [9.718, 8.455, 5.667], [8.378, 7.651, 6.202], [7.72, 5.652, 12.64], [1.677, 3.414, 10.424], [3.227, 8.516, 6.673], [4.138, 3.362, 14.924], [2.259, 1.136, 14.075], [2.739, 9.537, 12.583], [3.613, 6.975, 6.346], [5.572, 1.643, 13.536], [5.99, 6.329, 10.791], [6.135, 9.835, 6.276], [8.637, 6.477, 10.209], [0.512, 7.299, 9.111], [7.588, -0.018, 13.121], [0.296, 9.447, 7.873], [5.799, 5.492, 6.65], [7.488, 6.62, 11.333], [1.374, 9.537, 10.291], [1.272, -0.102, 22.032], [5.107, 8.652, 21.553], [6.564, 4.724, 14.843], [-0.096, -0.098, 23.505], [0.851, 7.017, 19.823], [9.109, 1.648, 23.133], [1.271, 6.898, 22.031], [9.109, 8.646, 23.135], [7.418, 2.542, 15.722], [0.179, 0.072, 14.986], [6.305, -0.203, 19.818], [6.347, 5.013, 17.758], [5.152, 6.901, 23.511], [7.202, 6.6, 14.501], [7.964, -0.102, 23.561], [4.928, 4.908, 19.287], [2.384, 1.648, 21.749], [2.379, 3.307, 17.8], [3.572, 1.751, 17.001], [3.675, 3.181, 19.439], [-0.096, 6.901, 23.506], [7.964, 3.398, 23.56], [3.856, 8.647, 23.136], [6.52, 6.898, 22.038], [1.29, 8.117, 14.419], [-0.144, 5.154, 21.548], [3.937, 1.142, 15.054], [7.632, 1.648, 21.749], [1.656, 3.348, 15.519], [8.141, 6.718, 16.255], [10.245, 1.632, 19.368], [1.271, 3.398, 22.032], [7.684, 6.45, 18.192], [7.963, 6.897, 23.562], [5.152, -0.1, 23.51], [7.633, 5.149, 21.748], [9.777, 2.771, 13.904], [5.14, 1.728, 19.457], [7.634, 8.647, 21.749], [5.152, 3.4, 23.512], [3.856, 5.148, 23.138], [0.766, 3.347, 19.898], [0.864, 8.964, 17.79], [3.857, 1.647, 23.138], [4.847, 8.498, 19.436], [3.368, 9.932, 16.17], [-0.143, 8.652, 21.549], [5.106, 5.153, 21.554], [6.354, 6.905, 19.81], [-0.096, 3.399, 23.504], [2.711, 3.399, 23.56], [3.081, 8.686, 18.63], [2.54, 5.643, 14.479], [2.487, -0.003, 17.912], [1.568, 5.067, 18.288], [6.521, -0.103, 22.038], [1.059, -0.034, 19.905], [3.837, 0.259, 19.348], [8.864, 2.309, 18.074], [2.712, -0.102, 23.56], [2.127, 7.025, 18.047], [-0.144, 1.653, 21.547], [2.385, 8.648, 21.745], [9.069, 5.422, 18.92], [9.108, 5.148, 23.134], [6.52, 3.398, 22.038], [5.105, 1.653, 21.554], [5.68, 3.766, 16.3], [3.831, 6.581, 19.293], [2.711, 6.898, 23.559], [10.315, 8.886, 19.507], [2.384, 5.148, 21.747], [10.234, 10.182, 10.684], [4.766, 8.624, 15.973], [2.569, 3.7, 12.853], [0.186, 5.125, 19.587], [5.571, 7.469, 14.821], [7.707, 3.1, 13.428], [4.023, 4.467, 17.35], [7.512, 9.788, 18.493], [5.387, 10.108, 14.808], [0.858, 6.675, 16.387], [9.025, -0.022, 19.523], [3.249, 7.351, 16.278], [6.225, 3.427, 19.999], [8.665, 8.278, 18.407], [7.931, 0.126, 16.91], [9.824, 8.587, 16.025], [0.597, 1.891, 14.687], [1.296, 9.812, 13.616], [1.134, 1.597, 17.883], [5.824, 8.655, 17.66]]}, "notes_on_the_results": {"known_limit": "Where our DFT code holds a lanthanide's 4f shell in the core, it uses pslibrary's PAW files with an added f projector. That projector was set by agreement with VASP, so a repeat in VASP isn't wholly independent. "}, "run_times": ["melt and quench of 2 cells with the learned potential PET-MAD, 64 runs (164 atoms): 2,189 to 5,315 s each on 4 vCPUs (AMD EPYC, Intel Xeon).", "r²SCAN relaxation in our DFT code, 127 runs (164 atoms): 112 to 1,288 s each on 16 vCPUs (AMD EPYC, Intel Xeon).", "HSE06 single point in our DFT code, 4 runs (164 atoms): 423 to 804 s each on 16 vCPUs (AMD EPYC, Intel Xeon).", "r²SCAN relaxation in our DFT code (164 atoms): 599 s on 16 vCPUs (AMD EPYC)."]}